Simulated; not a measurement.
{"formula": "KCdI2Br", "space_group": "P2_1/m", "property": "orbital make-up of the electronic states", "method": {"name": "r²SCAN+rVV10, with Löwdin's projections of the states", "program": "our DFT code", "known_error": "In our tests on 61 crystals, our DFT code and VASP agreed within 0.05 eV on a centre and 1 point on a share nine times in ten, but another choice of orbitals often changes a share by 10 to 60% of itself, and typically moves a centre by 0.1 eV, or by 0.3 for an early metal's d and 0.7 for a metal's p."}, "notes": ["Our DFT code projects the states on free atoms' orbitals, made orthogonal by Löwdin's method, and our own script averages over energy, so counts and shares are approximate.", "A shell's centre is the mean energy of the middle 80% of its filled states, over all its element's atoms, and its marks are the means around their 10% and 90% points. Its count includes its share of the bonds, so a formally empty shell has one too.", "In our tests against measurement (in arXiv:1505.05245 and arXiv:2007.11150), r²SCAN put the d states of Zn and Cd 1.6 to 3.2 eV too high.", "Energies are from the valence-band top, and states are counted down to −17 eV. A shell may have gaps between its marks, so its centre is a mean and needn't be a level. Weight in a distant band can pull a mark far out, and the centre too.", "The shares of the highest filled and the lowest empty state are means over any states that are degenerate with them. Those within 0.3 eV can differ, since a flatter band nearby can outweigh that state.", "These states are calculated without spin–orbit coupling, which would split Br 4p and I 5p.", "The remaining notes are on the crystal's structure and ground state.", "The gap of a halide in r²SCAN+rVV10 is typically 25 to 35% too narrow, by our tests.", "With spin–orbit coupling a gap in r²SCAN+rVV10 is usually too narrow, so it needn't be nearer the real one than the gap without."], "caution": "Some of these results are doubtful; see the notes after them.", "structure": {"cell": {"a": 10.181, "b": 4.443, "c": 8.358, "beta": 103.65}, "sites": [["K", "2e", 0.1529, 0.25, 0.2495], ["Cd", "2e", 0.3344, 0.25, 0.813], ["I", "2e", 0.6301, 0.25, 0.9065], ["I", "2e", 0.6766, 0.25, 0.4233], ["Br", "2e", 0.0764, 0.25, 0.827]], "relaxed_in": "r²SCAN+rVV10", "starting_structure": "a calculated one from the Alexandria database"}, "values": {"filled_shells": {"K 3p": {"electrons_per_atom": 6.0, "centre_eV": -12.5, "lower_mark_eV": -12.6, "upper_mark_eV": -12.4}, "Cd 4d": {"electrons_per_atom": 10.0, "centre_eV": -7.54, "lower_mark_eV": -7.7, "upper_mark_eV": -7.5}, "I 5p": {"electrons_per_atom": 5.6, "centre_eV": -1.2, "lower_mark_eV": -3.0, "upper_mark_eV": -0.2}, "Br 4p": {"electrons_per_atom": 5.7, "centre_eV": -1.3, "lower_mark_eV": -2.7, "upper_mark_eV": -0.5}}, "shares_within_0.3_eV_of_the_valence_band_top_percent": {"I 5p": 85, "Br 4p": 13, "Cd 4d": 1, "the rest": 1}, "shares_within_0.3_eV_of_the_conduction_band_bottom_percent": {"I 5p": 21, "Br 4p": 6, "the rest": 73}, "shares_of_the_highest_filled_state_percent": {"I 5p": 97, "Cd 4d": 1, "Br 4p": 1, "the rest": 1}, "shares_of_the_lowest_empty_state_percent": {"I 5p": 10, "Br 4p": 4, "the rest": 85}}, "ground_state": {"method": "r²SCAN+rVV10", "program": "our DFT code", "energy_above_hull_meV_per_atom": 38, "magnetic_order": "none"}, "notes_on_the_results": {"notes": ["The highest energy at which K 3p holds most of the states is −12.36 eV, and the next band begins 0.40 eV above that.", "The rest of the states lies in shells that aren't named, such as most elements' outer s, or in no orbital, as between the atoms. At the conduction-band bottom it is so large that the named shells are a poor description. Most metals' empty p shells aren't projected on, so their neighbours' counts and shares take in part of that weight.", "The remaining notes are on the crystal's structure and ground state.", "The crystal's relaxation moved far from the starting structure."]}, "run_times": {"this_property": ["Our DFT code, r²SCAN+rVV10 single point with density of states (10 atoms, 54 k-points, 546-point k-mesh for the density of states): 55 s on 16 vCPUs (Intel Xeon)."]}}